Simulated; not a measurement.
{"formula": "La2Ni3PdSi4", "space_group": "P-4m2", "property": "Bader charges", "method": {"name": "r²SCAN, with Bader's analysis of the density", "program": "our DFT code", "known_error": "In our tests on over 100 crystals, our DFT code's and VASP's mean charges of an element differed by 0.01 e in the median, and by about 0.3 e at most, in perchlorates, where our DFT code's match a calculation with all the electrons."}, "notes": ["Sites are numbered by element in the order of the structure's list, and are given only where an element's atoms differ by 0.05 e or more.", "A Bader charge is not an oxidation state: in a salt it's usually smaller, and in an alloy it also counts how the atoms share the space.", "Our own script averages the atoms' charges, and gives any maximum of the density on a bond between two like atoms of a non-metal or metalloid to those atoms.", "Electrons between the atoms, as in an electride, count as an atom's unless the density has a maximum there."], "structure": {"cell": {"a": 4.117, "c": 9.793}, "sites": [["La", "2g", 0, 0.5, 0.2576], ["Ni", "1a", 0, 0, 0], ["Ni", "2g", 0, 0.5, 0.6182], ["Pd", "1b", 0.5, 0.5, 0], ["Si", "1c", 0.5, 0.5, 0.5], ["Si", "1d", 0, 0, 0.5], ["Si", "2g", 0, 0.5, 0.8678]], "relaxed_in": "r²SCAN", "starting_structure": "a calculated one from the Alexandria database"}, "values": {"mean_charges_e": {"La": 1.53, "Ni": -0.62, "Pd": -0.92, "Si": -0.07}, "charges_of_unlike_sites_e": {"Ni1": -0.34, "Ni2": -0.75, "Si1": -0.04, "Si2": -0.04, "Si3": -0.11}, "mean_basin_volumes_Å3": {"La": 19.8, "Ni": 14.8, "Pd": 19.0, "Si": 15.8}}, "ground_state": {"method": "r²SCAN", "program": "our DFT code", "energy_above_hull_meV_per_atom": 12, "magnetic_order": "none"}, "run_times": {"this_property": ["Our DFT code, r²SCAN single point with Bader charges (10 atoms, 576 k-points): 50 s on 4 vCPUs (AMD EPYC)."]}}